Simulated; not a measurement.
{"material": "amorphous Si₀.₆Ti₀.₄O₂ on GaN", "family": "amorphous insulators on GaN and silicon carbide", "design": {"channel": "GaN", "host": "Si", "guest": "Ti", "share": 0.4, "nitrogen": 0}, "what": "one cell of amorphous Si₀.₆Ti₀.₄O₂", "formula": "Ti15O74Si22", "method": "Quenched from the melt with the learned potential PET-MAD, which also gave the vibrations, and relaxed with its cell in r²SCAN (our DFT code). The gap with vibrations is from one snapshot, so its difference from the gap at rest is noisy. A gap is at Γ. It passes over one filled level for every 20 anions, and up to as many empty ones that are spread over fewer than ten atoms. The optical permittivity is from r²SCAN in VASP.", "check_against_measurements": {"summary": "Barriers for holes were compared with 18 photoemission values from three groups, mostly of simple oxides on GaN. A change of insulator within one group's values was 0.63 eV off, against 1.03 eV for predicting no change, but among the metal oxides alone it was hardly better than predicting no change. Barriers for electrons failed the same check (1.6 eV off, no better than no change), and oxynitrides, the interface's own dipole and the other properties are unchecked.", "properties": {"barrier for holes": {"bar": "missed, with an error in a change of 0.63 eV, where 0.5 was allowed and predicting no change gives 1.03", "least_change_taken_as_resolved": "0.65 eV"}}, "failed": {"barrier for electrons": "an error in a change of 1.63 eV, against a bar of 0.50 and 1.60 for predicting no change"}}, "known_limit": "Against 12 measured cases on GaN and SiC, ten of this method's conduction edges were within about 0.8 eV, as often high as low. MgO's was about 3 eV too low, and that of an oxide of Al and Ti 1.5 eV too high. So a change in the barrier for electrons between insulators was no better than predicting none.", "caveats": ["By our own rule, a cell is partly crystallised if its cations' strongest Bragg peak is over half a perfect crystal's. Glassy ones have 0.15 to 0.4 of it, and some lie between.", "The hybrid's gaps of these glasses can miss those of real films by about 2 eV either way. Silica's is 9.9 eV against a measured 8.9 (Afanas'ev and Stesmans, 2000), and MgO's barriers on GaN are 2.3 eV for holes and 0.1 for electrons, against a measured 1.2 and 2.8 (Supardan and colleagues, 2019)."], "quench_ps": 13.8, "partly_crystallised": false, "density_g_cm3": 2.384, "optical_permittivity_zz": 2.735, "gap_ev": {"r2scan": 4.116, "hse06": 5.421, "dielectric_dependent_pbe0": 7.404, "dielectric_dependent_pbe0_with_vibrations": 7.017}, "cations": {"Si": {"anions_around": 4.0, "median_bond_angstrom": 1.62}, "Ti": {"anions_around": 4.667, "median_bond_angstrom": 1.843}}, "largest_force_left_ev_angstrom": 0.044, "structure_from_learned_potential": {"lattice_angstrom": [[12.053, 0.0, 0.0], [0.0, 12.053, 0.0], [0.0, 0.0, 12.053]], "sites_fractional": [["Si", 0.5834, 0.0027, 0.1455], ["O", 0.9687, 0.4514, 0.5204], ["O", 0.9759, 0.169, 0.2121], ["Ti", 0.8926, 0.391, 0.0433], ["Ti", 0.1343, 0.8264, 0.1662], ["Ti", 0.4253, 0.522, 0.4195], ["Ti", 0.9122, 0.2223, 0.7905], ["O", 0.6076, 0.333, 0.1986], ["O", 0.3005, 0.1107, 0.7743], ["O", 0.0189, 0.3735, 0.3231], ["O", 0.1332, 0.4924, 0.9522], ["O", 0.5707, 0.2792, 0.7695], ["Ti", 0.8708, 0.8683, 0.3907], ["O", 0.3797, 0.3031, 0.8538], ["Si", 0.6628, 0.4007, 0.4839], ["O", 0.8912, 0.5539, 0.3585], ["O", 0.9023, 0.7599, 0.2758], ["O", 0.2605, 0.8763, 0.1005], ["O", 0.3789, 0.9325, 0.9227], ["O", 0.7098, 0.5107, 0.5471], ["Ti", 0.3004, 0.3171, 0.2631], ["O", 0.0906, 0.7094, 0.8959], ["O", 0.4584, 0.961, 0.1334], ["O", 0.7225, 0.5287, 0.7995], ["O", 0.5352, 0.4236, 0.4556], ["O", 0.8655, 0.9993, 0.2811], ["Si", 0.6696, 0.5089, 0.9225], ["O", 0.7524, 0.4371, 0.9934], ["Si", 0.528, 0.252, 0.1263], ["O", 0.7332, 0.3794, 0.3722], ["Ti", 0.4805, 0.6381, 0.9876], ["O", 0.7692, 0.2093, 0.7515], ["O", 0.6155, 0.105, 0.637], ["O", 0.9601, 0.851, 0.7841], ["Si", 0.6565, 0.2266, 0.6829], ["Ti", 0.2944, 0.9634, 0.7999], ["O", 0.9349, 0.5646, 0.0497], ["Si", 0.0851, 0.8066, 0.8047], ["Si", 0.1907, 0.6806, 0.3869], ["O", 0.1729, 0.2385, 0.2394], ["O", 0.8242, 0.3365, 0.1719], ["O", 0.8106, 0.8047, 0.033], ["O", 0.4031, 0.2541, 0.1717], ["Si", 0.2809, 0.3425, 0.5303], ["O", 0.9679, 0.2908, 0.6704], ["O", 0.1371, 0.7538, 0.6932], ["Ti", 0.8732, 0.6963, 0.1114], ["Si", 0.821, 0.6576, 0.3202], ["O", 0.3472, 0.6783, 0.6489], ["O", 0.7366, 0.1807, 0.3039], ["O", 0.5014, 0.5296, 0.6858], ["Si", 0.7428, 0.0515, 0.3202], ["Si", 0.3923, 0.5903, 0.738], ["O", 0.646, 0.9765, 0.2649], ["Si", 0.0392, 0.3896, 0.615], ["O", 0.3362, 0.2794, 0.6368], ["O", 0.9166, 0.3009, 0.9189], ["Si", 0.8805, 0.9587, 0.7777], ["O", 0.0162, 0.7537, 0.0958], ["O", 0.1789, 0.2939, 0.7965], ["O", 0.2229, 0.4353, 0.1916], ["O", 0.7932, 0.9577, 0.8796], ["Ti", 0.0876, 0.6203, 0.017], ["Si", 0.252, 0.7691, 0.6252], ["O", 0.5851, 0.1334, 0.1444], ["O", 0.2184, 0.7495, 0.4978], ["O", 0.6741, 0.2999, 0.5727], ["O", 0.2963, 0.5033, 0.7691], ["O", 0.1601, 0.9134, 0.8418], ["Ti", 0.6841, 0.985, 0.5836], ["Si", 0.0014, 0.4859, 0.3955], ["O", 0.306, 0.632, 0.3349], ["O", 0.7589, 0.0027, 0.4465], ["O", 0.762, 0.6324, 0.2038], ["O", 0.3222, 0.4718, 0.518], ["O", 0.305, 0.8872, 0.6676], ["Si", 0.0491, 0.2861, 0.2208], ["O", 0.0261, 0.3527, 0.1074], ["Si", 0.3839, 0.8852, 0.0495], ["Si", 0.5083, 0.3247, 0.8791], ["O", 0.5454, 0.4528, 0.9004], ["Si", 0.2999, 0.2441, 0.7621], ["O", 0.8757, 0.0192, 0.0717], ["Si", 0.9538, 0.042, 0.1802], ["O", 0.5157, 0.653, 0.4469], ["O", 0.4012, 0.4568, 0.2868], ["O", 0.3103, 0.2847, 0.4134], ["O", 0.538, 0.2645, 0.9934], ["Ti", 0.3054, 0.5531, 0.1894], ["O", 0.6326, 0.624, 0.9811], ["O", 0.5898, 0.8818, 0.5306], ["Ti", 0.6203, 0.7356, 0.5034], ["O", 0.6616, 0.9551, 0.0487], ["O", 0.067, 0.4787, 0.7125], ["O", 0.7574, 0.7333, 0.4169], ["O", 0.4051, 0.5446, 0.0751], ["O", 0.1036, 0.576, 0.3955], ["O", 0.1487, 0.3421, 0.554], ["O", 0.9498, 0.0731, 0.7829], ["Si", 0.7264, 0.3102, 0.2572], ["O", 0.4485, 0.768, 0.0519], ["O", 0.0573, 0.9598, 0.1841], ["Si", 0.7879, 0.9353, 0.01], ["O", 0.4261, 0.6573, 0.8489], ["O", 0.653, 0.7061, 0.6463], ["O", 0.9697, 0.8655, 0.479], ["Ti", 0.6473, 0.5605, 0.6753], ["O", 0.1443, 0.7758, 0.3039], ["O", 0.1979, 0.6538, 0.1181], ["Ti", 0.1687, 0.4442, 0.8165], ["O", 0.7986, 0.9464, 0.6692]]}, "structure_after_r2scan": {"lattice_angstrom": [[12.413, -0.143, -0.049], [-0.143, 11.782, -0.383], [-0.049, -0.383, 12.016]], "sites_fractional": [["Si", 0.5877, 0.9982, 0.1441], ["O", 0.9822, 0.4383, 0.5218], ["O", 0.9684, 0.1703, 0.2107], ["Ti", 0.8824, 0.3923, 0.0421], ["Ti", 0.1333, 0.8304, 0.181], ["Ti", 0.4177, 0.5198, 0.4108], ["Ti", 0.9111, 0.2207, 0.778], ["O", 0.6021, 0.3313, 0.2051], ["O", 0.3106, 0.1028, 0.765], ["O", 0.0217, 0.3789, 0.3133], ["O", 0.122, 0.4891, 0.9466], ["O", 0.6139, 0.2866, 0.7846], ["Ti", 0.866, 0.8801, 0.4023], ["O", 0.4105, 0.2957, 0.8233], ["Si", 0.6511, 0.4227, 0.4786], ["O", 0.9002, 0.5599, 0.38], ["O", 0.9053, 0.7626, 0.2885], ["O", 0.2569, 0.8891, 0.1237], ["O", 0.3656, 0.9353, 0.9413], ["O", 0.6847, 0.5492, 0.5381], ["Ti", 0.2978, 0.3086, 0.2429], ["O", 0.0783, 0.7154, 0.8997], ["O", 0.4639, 0.9579, 0.1427], ["O", 0.7138, 0.5638, 0.812], ["O", 0.5281, 0.4247, 0.4404], ["O", 0.8608, 0.0024, 0.2851], ["Si", 0.6683, 0.5301, 0.9333], ["O", 0.7529, 0.4567, 0.9932], ["Si", 0.5286, 0.2477, 0.121], ["O", 0.7286, 0.3973, 0.3734], ["Ti", 0.474, 0.6371, 0.9914], ["O", 0.7879, 0.2099, 0.6968], ["O", 0.61, 0.1217, 0.6182], ["O", 0.958, 0.8453, 0.7721], ["Si", 0.6658, 0.2411, 0.6691], ["Ti", 0.2889, 0.9627, 0.815], ["O", 0.9399, 0.5585, 0.0552], ["Si", 0.0783, 0.8063, 0.8043], ["Si", 0.1939, 0.6819, 0.3913], ["O", 0.1659, 0.2362, 0.2168], ["O", 0.8123, 0.3418, 0.1682], ["O", 0.8118, 0.7848, 0.0376], ["O", 0.4041, 0.2411, 0.1583], ["Si", 0.2835, 0.3274, 0.5124], ["O", 0.9969, 0.2857, 0.6778], ["O", 0.1355, 0.7433, 0.6975], ["Ti", 0.8779, 0.69, 0.1236], ["Si", 0.8295, 0.6567, 0.3335], ["O", 0.334, 0.6555, 0.6562], ["O", 0.738, 0.1902, 0.3064], ["O", 0.4964, 0.5196, 0.6849], ["Si", 0.7437, 0.0592, 0.324], ["Si", 0.3975, 0.5874, 0.7461], ["O", 0.6456, 0.985, 0.2661], ["Si", 0.0598, 0.3787, 0.6078], ["O", 0.3381, 0.2649, 0.616], ["O", 0.8948, 0.3022, 0.9082], ["Si", 0.8723, 0.9471, 0.7774], ["O", 0.0157, 0.7535, 0.1078], ["O", 0.2044, 0.2905, 0.7916], ["O", 0.2211, 0.429, 0.1732], ["O", 0.7924, 0.932, 0.8815], ["Ti", 0.0829, 0.6223, 0.0155], ["Si", 0.2511, 0.7555, 0.6377], ["O", 0.5911, 0.1299, 0.1242], ["O", 0.2279, 0.7505, 0.5064], ["O", 0.6648, 0.3385, 0.5799], ["O", 0.3143, 0.5026, 0.8033], ["O", 0.1517, 0.9194, 0.844], ["Ti", 0.6831, 0.992, 0.583], ["Si", 0.0064, 0.4865, 0.4015], ["O", 0.3012, 0.6303, 0.3319], ["O", 0.7594, 0.0163, 0.4504], ["O", 0.7759, 0.6178, 0.2148], ["O", 0.3225, 0.4611, 0.5084], ["O", 0.3109, 0.8708, 0.6916], ["Si", 0.0457, 0.2862, 0.2088], ["O", 0.0125, 0.3454, 0.0968], ["Si", 0.3738, 0.8874, 0.0653], ["Si", 0.5258, 0.3284, 0.8754], ["O", 0.5503, 0.4638, 0.9028], ["Si", 0.3162, 0.2368, 0.7452], ["O", 0.8751, 0.0033, 0.0746], ["Si", 0.9485, 0.037, 0.1851], ["O", 0.5095, 0.6552, 0.4417], ["O", 0.3925, 0.4529, 0.2735], ["O", 0.3106, 0.2715, 0.3897], ["O", 0.5387, 0.2734, 0.992], ["Ti", 0.2994, 0.5521, 0.1783], ["O", 0.6217, 0.6376, 0.0076], ["O", 0.6021, 0.8784, 0.5236], ["Ti", 0.6224, 0.7219, 0.507], ["O", 0.6642, 0.9356, 0.0527], ["O", 0.1061, 0.4775, 0.6974], ["O", 0.7613, 0.7359, 0.4258], ["O", 0.3951, 0.5348, 0.0639], ["O", 0.1081, 0.5766, 0.4039], ["O", 0.1549, 0.321, 0.5341], ["O", 0.9346, 0.0693, 0.7908], ["Si", 0.7216, 0.3173, 0.2576], ["O", 0.4204, 0.7608, 0.0622], ["O", 0.0518, 0.9611, 0.1989], ["Si", 0.7865, 0.9151, 0.0123], ["O", 0.4483, 0.6698, 0.8464], ["O", 0.6199, 0.7176, 0.6601], ["O", 0.9639, 0.8917, 0.4895], ["Ti", 0.6339, 0.5736, 0.6867], ["O", 0.1445, 0.778, 0.316], ["O", 0.1936, 0.6564, 0.117], ["Ti", 0.1826, 0.4413, 0.8173], ["O", 0.7889, 0.9409, 0.6697]]}, "run_times": ["r²SCAN and HSE06 on the channel's crystal in our DFT code (4 atoms): 11 s on 16 vCPUs (Intel Xeon).", "melt, quench and vibrations of the glass with PET-MAD, 6 runs (111 atoms): 844 to 1,694 s each on 4 vCPUs (AMD EPYC, Intel Xeon).", "r²SCAN relaxation of the glass in our DFT code, 6 runs (111 atoms): 128 to 650 s each on 16 vCPUs (AMD EPYC).", "levels of the glass in our DFT code, once with HSE06 and twice with dielectric-dependent PBE0, 6 runs (111 atoms): 292 to 588 s each on 16 vCPUs (AMD EPYC, Intel Xeon).", "melt and quench of the insulator on the channel with PET-MAD, 10 runs (297 atoms): 1,269 to 1,766 s each on 16 vCPUs (AMD EPYC).", "r²SCAN relaxation of the stack in our DFT code, 10 runs (387 atoms): 393 to 1,180 s each on 16 vCPUs (AMD EPYC, Intel Xeon)."]}